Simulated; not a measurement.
{"formula": "CoHfBr6", "space_group": "P-31c", "property": "relaxed structure and formation energy", "method": {"name": "r²SCAN+U+rVV10 (U = 2.3 eV on Co)", "program": "dft", "known_error": "On oxides and halides with a U in our tests, it missed measured formation enthalpies by 0.03 eV per atom and volumes by 2% on average. Its competing phases and elements may have used any of our builds. Put on one zero, their energies agreed within 0.13 meV per atom in nine of ten, but about one magnetic run in fifty ended in another state."}, "notes": ["A learned potential took the relaxation's first steps, and DFT finished it. No distortion of lower symmetry was looked for, except any that an order of spins or orbitals brings, so the crystal may be unstable against one.", "The values with spin–orbit coupling rest on a further run, with no atom moved and the spins started along c. All the others leave it out.", "The hull is built from a list of measured and predicted phases of these elements, in the same method. Most of those were relaxed by a learned potential and then loosely by DFT, which in a few left the potential's cell as it was.", "The energies of the metals with a U, and of O₂, F₂ and Cl₂, each have a shift that is fitted to measured formation enthalpies.", "Through its 6 Br, Co shares edges with 3 Hf. Through its 6 Br, Hf shares edges with 3 Co.", "The formation energy is relative to Co's fitted energy, hcp Hf and solid Br₂.", "Our list of phases has no other structure of this formula, so none was compared.", "In our tests on five chlorides and bromides, the gap in r²SCAN with a U was up to 1.5 eV too narrow.", "r²SCAN+U+rVV10 can choose the wrong magnetic order, or give one to a crystal that really has none."], "caution": "Some of these results are doubtful; see the notes after them.", "structure": {"cell": {"a": 6.538, "c": 12.397}, "sites": [["Co", "2a", 0, 0, 0.25], ["Hf", "2c", "1/3", "2/3", 0.25], ["Br", "12i", 0.013, 0.3329, 0.1295]], "relaxed_in": "r²SCAN+U+rVV10 (U = 2.3 eV on Co)", "before_relaxation": {"source": "a calculated one, made by putting other elements into a structure from the Materials Project or the Crystallography Open Database and relaxing it with the learned potential PET-OMat", "space_group": "P-31c", "cell": {"a": 6.676, "c": 14.179}, "sites": [["Co", "2a", 0, 0, 0.25], ["Hf", "2c", "1/3", "2/3", 0.25], ["Br", "12i", 0.0277, 0.3311, 0.1436]]}}, "values": {"formation_energy_eV_per_atom": -1.241, "energy_above_hull_meV_per_atom": 0, "band_gap_eV": 2.74, "gap_is_direct": true, "least_direct_gap_eV": 2.74, "density_g_per_cm3": 5.19, "volume_Å3_per_atom": 28.69, "magnetic_order": "antiferromagnetic", "kind_of_order_is_decided_in_this_method": true, "net_moment_μB_per_formula_unit": 0.0, "formation_energy_with_spin_orbit_eV_per_atom": -1.237, "band_gap_with_spin_orbit_eV": 2.68, "dimensions_of_bonding": 2, "is_polar": false, "nearest_neighbours_Å": {"Co–Br": 2.61, "Hf–Br": 2.61}, "neighbours": {"Co": "6 Br at 2.61 Å [CoBr₆ octahedron]", "Hf": "6 Br at 2.61 Å [HfBr₆ octahedron]", "Br": "1 Co at 2.61 Å and 1 Hf at 2.61 Å (Co–Br–Hf 93°)"}, "shortest_distances_of_other_pairs_Å": {"Co–Hf": 3.77}, "lowest_mixture_of_other_formulas": [{"formula": "HfBr4", "space_group": "P2/c", "share_of_atoms": 0.625, "formation_energy_eV_per_atom": -1.57, "structure_is_by_analogy": true}, {"formula": "CoBr2", "space_group": "P-3m1", "share_of_atoms": 0.375, "formation_energy_eV_per_atom": -0.679, "structure_is_from": "the Materials Project"}], "energy_above_that_mixture_meV_per_atom": -5}, "notes_on_the_results": {"notes": ["The strongest bonds, judged by their lengths, form layers, and the shortest contact between those is Br–Br at 3.86 Å.", "Occupations of the d shells' natural orbitals, out of 1 for each spin, with U = 2.3 eV on Co: Co, majority 1.00 × 5 and minority 0.99 × 2, 0.15 × 2, 0.03.", "The electrons with a U may settle in several states, and this is the lowest that a search found in this cell.", "The band gap is direct, at H."]}, "run_times": {"relaxation_and_ground_state": ["r²SCAN+U+rVV10 single point, 6 runs (16 atoms, 32 k-points, spin-polarised): 87 s to 9.0 min each on 4 vCPUs (Intel Xeon), summing to 25 min.", "r²SCAN+U+rVV10 search for the lowest filling of the orbitals, 4 runs (16 atoms, spin-polarised, light settings): from 38 s (12 k-points) to 28 min (9 k-points) on 4 vCPUs (Intel Xeon), summing to 42 min.", "r²SCAN+U+rVV10 single point, 6 runs (16 atoms): from 14 s (32 k-points, light settings) to 31 s (12 k-points, spin-polarised, light settings) on 4 vCPUs (Intel Xeon), summing to 2.2 min.", "r²SCAN+U+rVV10 single point, 12 runs (spin-polarised): from 7 s (16 atoms, 108 k-points, light settings) to 82 s (32 atoms, 16 k-points, light settings) on 16 vCPUs, summing to 6.9 min.", "r²SCAN+U+rVV10 relaxation, 6 runs (16 atoms, spin-polarised): from 14 s (32 k-points, 2 steps) to 2.1 min (48 k-points, 8 steps) on 16 vCPUs (Intel Xeon), summing to 4.2 min.", "r²SCAN+U+rVV10 relaxation, with its SCF unconverged (16 atoms, 48 k-points, spin-polarised, 13 steps): 27 min on 16 vCPUs (Intel Xeon).", "r²SCAN+U+rVV10 relaxation (16 atoms, 48 k-points, spin-polarised, 14 steps): 32 min on 16 vCPUs (Intel Xeon).", "r²SCAN+U+rVV10 single point with band energies, 3 runs (16 atoms, spin-polarised): from 28 s (108 k-points, bands at 20 k-points) to 36 s (108 k-points, bands at 31 k-points) on 16 vCPUs (Intel Xeon), summing to 97 s.", "r²SCAN+U+rVV10+SOC single point with band energies (16 atoms, 18 k-points, bands at 11 k-points): 41 s on 16 vCPUs (Intel Xeon).", "Together these used 24 vCPU-hours."]}}